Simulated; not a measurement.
{"formula": "Pd4CuAu3", "space_group": "I4/mmm", "property": "plasma frequency and Fermi velocity", "method": {"name": "r²SCAN", "program": "The DFT code and BoltzTraP2 26.3.1", "known_error": "In our tests on 28 metals, its plasma frequencies missed the measured ones by 13% in the median and were mostly too high, most of all in the magnets Fe and FeSn, at 1.7 and 2.6 times the measured."}, "notes": ["BoltzTraP2 interpolated the bands from 1066 irreducible k-points. The sums over the Fermi surface are at 300 K, without spin–orbit coupling. The plasma frequency is Drude's, unscreened. All electrons are taken to have one mean free path λ, which isn't calculated. Correlations that make electrons heavier are left out."], "values": {"plasma_frequency_eV": 5.94, "rms_fermi_velocity_1e5_m_per_s": 6.53, "resistivity_times_mean_free_path_1e-16_ohm_m2": 10.3, "lowest_plasma_frequency_eV": 5.63, "highest_plasma_frequency_eV": 6.09, "resistivity_times_mean_free_path_along_best_axis_1e-16_ohm_m2": 9.61, "resistivity_times_mean_free_path_along_worst_axis_1e-16_ohm_m2": 12.1}, "structure": {"cell": {"a": 3.96, "c": 15.802}, "sites": [["Pd", "8g", 0, 0.5, 0.1203], ["Cu", "2a", 0, 0, 0], ["Au", "2b", 0, 0, 0.5], ["Au", "4e", 0, 0, 0.25]], "relaxed_in": "r²SCAN", "starting_structure": "a calculated one from the Alexandria database"}, "ground_state": {"method": "r²SCAN", "program": "dft", "energy_above_hull_meV_per_atom": 20, "magnetic_order": "none"}, "notes_on_the_results": {"notes": ["The plasma frequency is 6.09 eV in the ab plane and 5.63 along c, with a root mean square of 5.94. On their own k-mesh, these sums have 0.49 states per eV and atom at the Fermi level.", "The resistivity times λ is 9.61 × 10⁻¹⁶ Ω m² in the ab plane and 12.1 along c, with a harmonic mean of 10.3."]}, "run_times": {"this_property": ["r²SCAN single point with band energies, 2 runs (8 atoms, 400 k-points): 18 s (bands at 65 k-points) and 28 s (bands at 161 k-points) on 4 vCPUs (AMD EPYC).", "r²SCAN single point with band energies, 6 runs (8 atoms, 400 k-points): from 9 s (bands at 533 k-points) to 15 s (bands at 320 k-points) on 16 vCPUs (AMD EPYC), summing to 76 s.", "BoltzTraP2, band interpolation and Boltzmann transport, 4 runs (8 atoms, 9 bands): from 11 s (65 irreducible k-points) to 20 s (1,066 irreducible k-points) on 4 vCPUs (AMD EPYC), summing to 67 s.", "Together these used 28 vCPU-minutes."]}}